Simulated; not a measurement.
{"formula": "NaMnBr2Cl", "space_group": "Cmcm", "property": "relaxed structure and formation energy", "method": {"name": "r²SCAN+U+rVV10 (U = 1.7 eV on Mn)", "program": "dft", "known_error": "On oxides and halides with a U in our tests, it missed measured formation enthalpies by 0.03 eV per atom and volumes by 2% on average. Its competing phases and elements may have used any of our builds. Put on one zero, their energies agreed within 0.13 meV per atom in nine of ten, but about one magnetic run in fifty ended in another state."}, "notes": ["A learned potential took the relaxation's first steps, and DFT finished it. No distortion of lower symmetry was looked for, except any that an order of spins or orbitals brings, so the crystal may be unstable against one.", "The hull is built from a list of measured and predicted phases of these elements, in the same method. Most of those were relaxed by a learned potential and then loosely by DFT, which in a few left the potential's cell as it was.", "The energies of the metals with a U, and of O₂, F₂ and Cl₂, each have a shift that is fitted to measured formation enthalpies.", "The formation energy is relative to bcc Na, Mn's fitted energy, solid Br₂ and Cl₂'s fitted energy.", "Our list of phases has no other structure of this formula, so none was compared.", "Its gap is called direct or indirect in the zone of the magnetic cell, which is twice as large as the crystal's primitive cell and folds its bands.", "In our tests on five chlorides and bromides, the gap in r²SCAN with a U was up to 1.5 eV too narrow.", "r²SCAN+U+rVV10 can choose the wrong magnetic order, or give one to a crystal that really has none."], "values": {"formation_energy_eV_per_atom": -1.572, "energy_above_hull_meV_per_atom": 20, "band_gap_eV": 3.85, "gap_is_direct": true, "least_direct_gap_eV": 3.85, "density_g_per_cm3": 3.78, "volume_Å3_per_atom": 23.97, "magnetic_order": "antiferromagnetic", "kind_of_order_is_decided_in_this_method": true, "net_moment_μB_per_formula_unit": 0.0, "dimensions_of_bonding": 3, "is_polar": false, "nearest_neighbours_Å": {"Mn–Cl": 2.57, "Mn–Br": 2.69, "Na–Cl": 2.79}, "neighbours": {"Na": "2 Cl at 2.79 Å (88° apart) and 6 Br at 3.18 Å", "Mn": "2 Cl at 2.57 Å and 4 Br at 2.69 Å [MnCl₂Br₄ octahedron]", "Br": "2 Mn at 2.69 Å (93° apart) and 3 Na at 3.18 Å", "Cl": "2 Mn at 2.57 Å and 2 Na at 2.79 Å"}, "shortest_distances_of_other_pairs_Å": {"Na–Na": 3.89, "Mn–Mn": 3.89}, "lowest_mixture_of_other_formulas": [{"formula": "MnBr2", "space_group": "P-3m1", "share_of_atoms": 0.525, "formation_energy_eV_per_atom": -1.259, "structure_is_from": "the Materials Project"}, {"formula": "Na6MnCl8", "space_group": "Fm-3m", "share_of_atoms": 0.375, "formation_energy_eV_per_atom": -2.003, "structure_is_from": "the Materials Project"}, {"formula": "NaBr", "space_group": "Fm-3m", "share_of_atoms": 0.1, "formation_energy_eV_per_atom": -1.8, "structure_is_from": "the Materials Project"}], "energy_above_that_mixture_meV_per_atom": 20}, "structure": {"cell": {"a": 3.889, "b": 12.908, "c": 9.551}, "sites": [["Na", "4c", 0, 0.2712, 0.25], ["Mn", "4a", 0, 0, 0], ["Br", "8f", 0, 0.3632, 0.5593], ["Cl", "4c", 0, 0.9263, 0.25]], "relaxed_in": "r²SCAN+U+rVV10 (U = 1.7 eV on Mn)", "before_relaxation": {"source": "a calculated one from the Alexandria database", "space_group": "Cmcm", "cell": {"a": 3.933, "b": 13.183, "c": 9.652}, "sites": [["Na", "4c", 0, 0.2764, 0.25], ["Mn", "4a", 0, 0, 0], ["Br", "8f", 0, 0.3662, 0.5569], ["Cl", "4c", 0, 0.9294, 0.25]]}}, "notes_on_the_results": {"notes": ["Through its 6 Br and 2 Cl, Na shares faces with 2 Na, edges with 4 Na and 6 Mn, and corners with 4 Mn. Through its 4 Br and 2 Cl, Mn shares edges with 6 Na and 2 Mn, and corners with 4 Na and 2 Mn (Mn–Cl–Mn 137°).", "Occupations of the d shells' natural orbitals, out of 1 for each spin, with U = 1.7 eV on Mn: Mn, majority 1.00 × 4, 0.99 and minority 0.10, 0.09, 0.02 × 3."]}, "run_times": {"relaxation_and_ground_state": ["The learned potential PET-OMat, first guess at the structure, which DFT may not use (10 atoms): 9 s on 4 vCPUs (AMD EPYC).", "r²SCAN+U+rVV10 single point, 12 runs (spin-polarised): from 15 s (10 atoms, 30 k-points, light settings) to 28 s (20 atoms, 12 k-points, light settings) on 4 vCPUs (Intel Xeon), summing to 4.3 min.", "r²SCAN+U+rVV10 single point, 3 runs (spin-polarised): from 5 s (20 atoms, 24 k-points, light settings) to 6 s (20 atoms, 80 k-points) on 16 vCPUs (AMD EPYC), summing to 16 s.", "r²SCAN+U+rVV10 relaxation (10 atoms, 48 k-points, spin-polarised, 6 steps): 6 s on 16 vCPUs (AMD EPYC).", "r²SCAN+U+rVV10 single point with band energies, 2 runs (20 atoms, 80 k-points, spin-polarised): 18 s (bands at 8 k-points) and 38 s (bands at 66 k-points) on 16 vCPUs (Intel Xeon).", "Together these used 39 vCPU-minutes."]}}